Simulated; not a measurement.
{"material": "amorphous SiO₂/largely crystalline HfO₂ with an oxide layer of 75% Ac and 25% Sr", "family": "dipole layers between amorphous silica and largely crystalline hafnia", "design": {"dopant": "Ac", "codopant": "Sr", "share": 25}, "added_cations_1e14_per_cm2": {"Ac": 5.44, "Sr": 1.81}, "method": "Learned potentials made this structure. NEP89 quenched the two films, and PET-MAD relaxed them, and then, with every mass set to 25 u, melted the middle of the stack at 5000 K, held it at 3200 K for 4.5 ps, cooled it to 1400 K in 9 ps and then to 100 K, and relaxed it. r²SCAN at 500 eV (PAW, Γ point, dipole correction) then relaxed it for up to 12 steps, towards 0.12 eV/Å. Atoms tagged 0 stayed where the potentials put them, and those tagged 2 moved as one body. The undoped stacks' and crystalline oxides' values were calculated beforehand in the DFT code, with the same PAW files. A threshold shift is the vacuum step of a blank, which is the same stack with a layer of HfO₂, less this stack's.", "check_against_measurements": "This method missed its check: for six elements, differences between mean shifts were 0.32 V off, where 0.25 was allowed and predicting no change gives 0.44. That supports a large change's direction, and not its size. The other quantities are unchecked. No measured shift was compared for Ac. Measured with Sr alone, in other stacks: the most negative of five caps of unknown dose (Kirsch et al., Applied Physics Letters, 2008), whose shifts were 0.25 to 0.6 V in size (Sivasubramani et al., VLSI Symposium 2007).", "limits": "There is no silicon channel, gate metal or fixed charge, and the layer was put at the interface by hand. The potentials have no explicit long-range electrostatics. PET-MAD's energies favour large dipoles more than r²SCAN's do, so it probably exaggerates differences between layers. The slab's free faces can set its gap. The melt's height is fixed by an assumed volume for each oxide, which the added thickness mostly repeats.", "note": "This is one small glass. Its step scatters from glass to glass by 0.6 to 1.2 V, depending on the layer, so only the mean of many is a prediction. A state's shares are as the DFT code divides it among the atoms, and another division would give other shares.", "zero_of_the_shifts": "The blank only adds HfO₂ to HfO₂, which should shift nothing, yet its vacuum step lies 0.26 ± 0.05 V from that of the stack with no layer, for an unknown cause. So the zero of these shifts is unsure by about that much, and those from the blank were mostly more negative than the measured ones.", "threshold_shift_of_all_cells_V": {"mean": -0.721, "standard_error": 0.079, "cells": 128, "mean_from_the_stack_with_no_layer": -0.456}, "r2SCAN": {"vacuum_step_hafnia_less_silica_eV": -0.335, "slab_gap_eV": 3.84, "highest_filled_state_shares": {"Si": 0.0, "O": 0.93, "Hf": 0.03, "Ac": 0.04, "Sr": 0.0}, "lowest_empty_state_shares": {"Si": 0.1, "O": 0.64, "Hf": 0.04, "Ac": 0.11, "Sr": 0.11}, "threshold_shift_V": -0.627, "largest_force_left_eV_per_angstrom": 0.099, "dopants": {"Ac": {"effective_coordination_number": 6.33, "oxygen_bond_angstrom": 2.554, "share_of_its_oxygens_on_Si": 0.4, "share_of_its_oxygens_on_Hf": 0.6}, "Sr": {"effective_coordination_number": 5.04, "oxygen_bond_angstrom": 2.565, "share_of_its_oxygens_on_Si": 0.58, "share_of_its_oxygens_on_Hf": 0.58}}, "Si_O_Si_bridges": 42, "oxygens_on_one_Si": 11, "O_O_bonds": 0}, "structure_from_the_learned_potentials": {"cell_angstrom": [10.5, 10.5, 30.0], "elements": "Si O Si O O Si Si O Si O O O O Si O Si O O O O Si O Si O O Si Si Si O O O O Si O O Si O O O Si O O O Si O Si O O O O O O O Si Si O O O O O O O Si Si Si O Si O O Si O O Hf Hf Hf Hf Hf O O O Hf Hf O Hf Hf O O O O O O Hf O O O O O O Hf Hf O Hf O O O O O O Hf O O O Hf O Hf O Hf Hf O O O O O Hf O Hf O O O O O Hf Hf O Hf Hf O O O O O O O O O Ac O O O Ac O O Sr O O Ac O Ac Ac O Sr O Ac", "tags": "1111001010010000000001011110000101010010101000101011001100011111111100112221222221112211211212121111121211121212221211212212121212211221211121221111111111111111111", "positions_angstrom": [[7.256, 4.817, 9.209], [8.971, 2.537, 14.407], [1.41, 2.796, 12.092], [9.714, 9.566, 12.347], [0.617, 8.298, 5.904], [5.634, 7.336, 8.585], [2.638, 4.311, 17.28], [6.863, 6.361, 9.034], [10.276, 8.208, 11.808], [8.092, 10.269, 7.98], [0.619, 5.64, 6.04], [4.956, 7.697, 10.003], [3.835, 1.949, 5.414], [0.667, 4.243, 6.87], [4.625, 6.351, 7.759], [8.202, 0.136, 6.386], [4.425, 3.103, 7.655], [7.179, 9.641, 5.574], [0.771, 4.534, 8.468], [8.822, 2.155, 8.615], [4.677, 1.736, 8.494], [6.224, 3.974, 10.138], [8.435, 2.931, 7.248], [2.545, 8.583, 9.797], [3.653, 5.189, 16.369], [6.162, 3.92, 11.767], [4.064, 1.894, 11.455], [1.352, 7.004, 6.5], [7.817, 1.752, 6.263], [5.42, 7.312, 5.412], [9.778, 3.491, 6.548], [0.036, 8.356, 10.175], [3.579, 0.453, 6.057], [5.25, 0.8, 11.758], [2.006, 3.444, 6.437], [3.397, 7.401, 10.567], [9.753, 10.49, 5.906], [1.272, 7.04, 8.134], [6.482, 5.27, 12.475], [5.799, 8.831, 5.979], [3.706, 7.636, 12.13], [2.869, 7.014, 5.952], [1.587, 3.77, 13.313], [7.788, 0.97, 9.029], [6.238, 1.427, 8.818], [0.658, 9.84, 6.402], [8.613, 4.879, 10.08], [2.009, 0.063, 5.847], [0.393, 5.65, 10.874], [0.725, 9.852, 8.011], [7.768, 0.553, 10.598], [7.385, 2.599, 12.204], [3.978, 0.544, 7.635], [3.627, 3.347, 6.26], [9.359, 5.56, 11.325], [2.608, 1.592, 12.148], [5.976, 8.555, 7.572], [4.214, 4.76, 5.661], [7.401, 4.099, 7.771], [3.414, 3.142, 18.222], [8.973, 7.071, 11.796], [3.871, 1.893, 9.873], [9.053, 3.014, 12.908], [1.478, 4.918, 9.916], [6.89, 0.864, 11.938], [7.18, 10.387, 13.128], [1.116, 8.505, 8.996], [9.207, 4.6, 12.639], [4.566, 9.791, 5.496], [4.319, 6.324, 6.156], [10.304, 2.255, 12.122], [2.794, 5.919, 10.108], [6.89, 4.485, 23.056], [9.478, 2.732, 24.154], [4.228, 9.734, 24.147], [3.929, 3.095, 20.319], [9.48, 9.732, 24.152], [8.331, 0.985, 24.58], [5.481, 6.233, 22.571], [2.76, 6.234, 22.767], [1.644, 4.485, 23.058], [6.038, 6.142, 19.831], [9.441, 4.011, 20.307], [2.39, 9.859, 20.104], [9.477, 6.231, 24.154], [5.522, 4.488, 24.531], [0.228, 6.492, 19.623], [2.328, 9.952, 18.156], [0.271, 7.987, 24.52], [5.56, 5.946, 17.933], [4.15, 0.417, 20.122], [1.644, 7.985, 23.05], [8.007, 6.092, 19.098], [8.33, 4.485, 24.582], [8.039, 9.726, 19.113], [0.271, 4.48, 24.528], [0.506, 2.496, 18.438], [1.742, 1.135, 20.916], [5.604, 10.032, 16.373], [8.322, 0.65, 17.771], [5.169, 8.85, 17.953], [6.893, 7.98, 23.052], [6.145, 0.721, 18.035], [2.757, 2.737, 22.77], [6.886, 0.908, 20.928], [5.985, 8.017, 20.436], [1.565, 3.699, 16.225], [0.233, 2.727, 22.572], [7.659, 2.754, 20.303], [8.012, 6.231, 22.76], [4.148, 5.093, 20.275], [5.478, 2.743, 22.571], [6.894, 0.985, 23.052], [2.757, 9.735, 22.759], [4.241, 7.208, 16.982], [5.52, 0.986, 24.519], [9.259, 9.794, 20.769], [5.858, 9.958, 19.724], [8.331, 7.978, 24.58], [9.302, 1.379, 20.467], [8.006, 2.736, 22.766], [3.081, 7.988, 24.577], [0.341, 9.5, 19.736], [4.228, 2.736, 24.157], [1.818, 4.174, 20.863], [1.642, 0.984, 23.053], [0.934, 7.659, 12.815], [3.08, 0.983, 24.578], [8.039, 2.66, 18.242], [0.23, 9.736, 22.567], [5.521, 7.985, 24.523], [9.126, 6.098, 20.728], [0.424, 2.612, 20.364], [3.08, 4.488, 24.588], [4.229, 6.235, 24.156], [2.27, 6.16, 20.064], [5.48, 9.73, 22.564], [8.702, 7.962, 21.19], [5.704, 3.011, 19.641], [7.086, 4.67, 20.996], [0.236, 6.23, 22.573], [2.98, 7.307, 18.563], [0.271, 0.98, 24.526], [8.004, 9.732, 22.77], [5.118, 8.314, 15.348], [9.399, 0.079, 14.382], [2.172, 7.992, 20.971], [10.03, 0.013, 16.94], [4.726, 3.244, 12.094], [9.848, 4.555, 17.674], [10.342, 6.317, 16.157], [1.733, 5.135, 18.305], [6.339, 7.604, 12.379], [1.272, 0.032, 14.741], [4.14, 0.58, 15.632], [1.855, 1.246, 16.689], [2.502, 7.713, 15.763], [0.654, 8.201, 17.59], [1.4, 5.796, 14.472], [1.734, 3.482, 10.642], [5.716, 3.255, 17.29], [7.526, 0.066, 16.016], [2.984, 9.285, 13.931]]}, "structure_after_r2SCAN": {"cell_angstrom": [10.5, 10.5, 30.0], "elements": "Si O Si O O Si Si O Si O O O O Si O Si O O O O Si O Si O O Si Si Si O O O O Si O O Si O O O Si O O O Si O Si O O O O O O O Si Si O O O O O O O Si Si Si O Si O O Si O O Hf Hf Hf Hf Hf O O O Hf Hf O Hf Hf O O O O O O Hf O O O O O O Hf Hf O Hf O O O O O O Hf O O O Hf O Hf O Hf Hf O O O O O Hf O Hf O O O O O Hf Hf O Hf Hf O O O O O O O O O Ac O O O Ac O O Sr O O Ac O Ac Ac O Sr O Ac", "tags": "1111001010010000000001011110000101010010101000101011001100011111111100112221222221112211211212121111121211121212221211212212121212211221211121221111111111111111111", "positions_angstrom": [[7.254, 4.816, 9.222], [9.117, 2.122, 14.138], [1.367, 2.752, 11.968], [9.467, 9.607, 12.075], [0.617, 8.298, 5.904], [5.634, 7.336, 8.585], [2.288, 4.738, 16.983], [6.863, 6.361, 9.034], [10.099, 8.253, 11.616], [8.092, 10.269, 7.98], [0.619, 5.64, 6.04], [4.875, 7.726, 9.949], [3.835, 1.949, 5.414], [0.667, 4.243, 6.87], [4.625, 6.351, 7.759], [8.202, 0.136, 6.386], [4.425, 3.103, 7.655], [7.179, 9.641, 5.574], [0.771, 4.534, 8.468], [8.822, 2.155, 8.615], [4.677, 1.736, 8.494], [6.238, 3.991, 10.182], [8.435, 2.931, 7.248], [2.429, 8.58, 9.867], [3.427, 5.462, 16.07], [6.141, 3.86, 11.814], [4.015, 1.884, 11.41], [1.352, 7.004, 6.5], [7.817, 1.752, 6.263], [5.42, 7.312, 5.412], [9.778, 3.491, 6.548], [-0.163, 8.269, 9.982], [3.579, 0.453, 6.057], [5.167, 0.758, 11.652], [2.006, 3.444, 6.437], [3.349, 7.384, 10.549], [9.753, 10.49, 5.906], [1.272, 7.04, 8.134], [6.415, 5.171, 12.61], [5.799, 8.831, 5.979], [3.644, 7.503, 12.121], [2.869, 7.014, 5.952], [1.472, 3.636, 13.26], [7.788, 0.97, 9.029], [6.238, 1.427, 8.818], [0.658, 9.84, 6.402], [8.646, 4.862, 10.026], [2.009, 0.063, 5.847], [0.404, 5.537, 10.954], [0.725, 9.852, 8.011], [7.739, 0.518, 10.565], [7.308, 2.473, 12.172], [3.978, 0.544, 7.635], [3.627, 3.347, 6.26], [9.338, 5.47, 11.34], [2.546, 1.522, 12.046], [5.976, 8.555, 7.572], [4.214, 4.76, 5.661], [7.401, 4.099, 7.771], [2.973, 3.55, 17.928], [8.952, 6.979, 11.8], [3.835, 1.907, 9.83], [9.087, 2.804, 12.73], [1.48, 4.899, 9.911], [6.795, 0.747, 11.869], [6.963, 10.134, 12.958], [1.057, 8.49, 8.978], [9.116, 4.433, 12.59], [4.566, 9.791, 5.496], [4.319, 6.324, 6.156], [10.291, 2.243, 11.758], [2.766, 5.918, 10.052], [6.56, 5.085, 22.585], [9.147, 3.332, 23.684], [3.896, 10.334, 23.676], [3.612, 3.565, 19.974], [9.149, 10.332, 23.681], [8.0, 1.586, 24.109], [5.15, 6.833, 22.1], [2.429, 6.834, 22.296], [1.313, 5.085, 22.588], [5.756, 6.696, 19.46], [9.113, 4.632, 19.833], [2.092, 10.479, 19.655], [9.146, 6.831, 23.683], [5.191, 5.088, 24.06], [-0.022, 7.114, 19.164], [2.134, 10.574, 17.716], [-0.06, 8.587, 24.05], [5.375, 6.309, 17.552], [3.875, 0.991, 19.768], [1.313, 8.586, 22.58], [7.705, 6.763, 18.736], [7.999, 5.085, 24.112], [7.687, 10.353, 18.715], [-0.06, 5.08, 24.057], [0.048, 3.041, 17.955], [1.47, 1.788, 20.445], [5.26, 10.451, 16.003], [7.95, 1.219, 17.298], [4.922, 9.258, 17.587], [6.562, 8.58, 22.581], [5.749, 1.225, 17.586], [2.426, 3.337, 22.3], [6.559, 1.504, 20.482], [5.776, 8.586, 20.132], [1.179, 4.239, 15.905], [-0.098, 3.327, 22.102], [7.335, 3.334, 19.837], [7.681, 6.831, 22.29], [3.849, 5.598, 19.878], [5.147, 3.343, 22.1], [6.563, 1.585, 22.582], [2.426, 10.336, 22.288], [4.09, 7.557, 16.603], [5.189, 1.586, 24.048], [9.006, 10.399, 20.279], [5.568, 10.506, 19.336], [8.0, 8.578, 24.109], [8.991, 1.989, 20.093], [7.675, 3.337, 22.295], [2.75, 8.589, 24.107], [0.082, 10.109, 19.263], [3.897, 3.336, 23.686], [1.466, 4.778, 20.446], [1.31, 1.585, 22.582], [0.884, 7.888, 12.513], [2.75, 1.583, 24.107], [7.659, 3.238, 17.78], [-0.102, 10.336, 22.096], [5.19, 8.585, 24.053], [8.92, 6.758, 20.28], [0.095, 3.222, 19.868], [2.749, 5.088, 24.117], [3.898, 6.836, 23.686], [2.03, 6.718, 19.664], [5.149, 10.331, 22.093], [8.5, 8.587, 20.809], [5.356, 3.5, 19.229], [6.715, 5.21, 20.54], [-0.095, 6.83, 22.103], [2.842, 7.769, 18.173], [-0.06, 1.58, 24.056], [7.672, 10.332, 22.299], [5.054, 8.604, 14.986], [9.071, -0.442, 14.347], [1.902, 8.592, 20.51], [9.655, 0.474, 16.667], [4.675, 3.206, 12.082], [9.488, 5.216, 17.254], [10.093, 6.898, 15.596], [1.431, 5.694, 17.921], [6.059, 7.592, 12.747], [0.93, -0.234, 14.749], [3.76, 0.826, 15.121], [1.331, 1.724, 16.126], [2.442, 7.904, 15.38], [0.637, 8.691, 17.054], [1.367, 6.0, 14.106], [1.846, 3.476, 10.582], [5.294, 3.768, 16.905], [7.156, 0.497, 15.613], [2.759, 9.546, 13.573]]}, "run_times": ["melt and quench of 2 cells with the learned potential PET-MAD, 64 runs (163 atoms): 2,123 to 6,211 s each on 4 vCPUs (AMD EPYC, Intel Xeon).", "r²SCAN relaxation, 128 runs (163 atoms): 343 to 2,501 s each on 16 vCPUs (AMD EPYC, Intel Xeon).", "HSE06 single point, 4 runs (163 atoms): 776 to 2,224 s each on 16 vCPUs (AMD EPYC, Intel Xeon)."]}